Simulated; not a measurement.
{"material": "Cu(111) on In₂O₃(11−20) (corundum structure)", "family": "metal films on oxides and halides", "design": {"metal": "Cu(111)", "substrate": "rh-In2O3(11-20)"}, "interface": "Cu(111) on In₂O₃(11−20) (corundum structure)", "metal_structure": "fcc", "model": "A clean film on a clean face, at 0 K. It is strained to a common cell with at least six of its atoms to a layer, and never to a smaller one or a multiple of that, even where the two lattices match, so it usually meets the face at many different sites. The work of adhesion is the work to part them, or twice the metal's surface energy if that is less. The contact angle follows from it by the Young–Dupré equation.", "method": "r²SCAN+rVV10 with PAW at 450 eV, in the DFT code. The learned potential PET-MAD searched for the face's reconstruction and the film's placing, and DFT relaxed the lowest that it found, with the ceramic's lower half held and the film's outer layers rigid. There is no dipole correction. Each material's crystal and surface energy, and an insulator's band edges, were calculated once beforehand, and aren't among this design's timed runs.", "check_against_measurements": {"summary": "The work of adhesion was compared with published wetting, mostly read at second hand (Harding 1970, Ogino 1973, Li 1992, Gladkikh 2015, and others). Nearly all is of liquid drops, whose works were divided by 0.78, the median ratio of the liquids' measured tensions to the calculated surface energies. On 46 pairs, changes were 0.73 J/m² off, against 0.84 for predicting none, but changes of substrate alone were no better than predicting none, and Fe, Co and Ni on silica came out about 1 J/m² too low. So the least change is supported only for a change of metal. A single contact angle, fitted to all pairs, does better, at 0.60. Pairs that reacted in the laboratory were left out, though some are allowed here, such as Ti on MgO. The angle was not scored, and the height and the barrier are unchecked. Three pairs that were found later, on Y₂O₃ and BaTiO₃, were missed by 0.4 to 0.6 J/m², and leave those figures nearly as they are. Only 16 of the listed crystals were compared, so the rest are unchecked, as are films of Sb, Bi and compounds.", "properties": {"work of adhesion": {"bar": "missed, with an error in a change of 0.73 J/m² where at most 0.45 was allowed, and 73% of signs right where 80% were needed", "least_change_taken_as_resolved": "0.8 J/m²"}}, "failed": {"a work of adhesion's change between two substrates": "an error in a change of 0.68 J/m², against a bar of 0.45 and 0.60 for predicting no change"}}, "warnings": ["A barrier below about 1 eV may be no barrier at all, since r²SCAN's Fermi level stops near its own conduction edge, which lies up to 0.8 eV below HSE06's."], "caution": "Some of these results are doubtful; see the notes after them.", "work_of_adhesion_J_per_m2": 1.53, "work_to_part_J_per_m2": 1.53, "work_to_part_before_sides_relax_J_per_m2": 2.08, "work_to_part_by_PET_MAD_J_per_m2": 1.21, "given_back_as_sides_relax_J_per_m2": {"film": 0.06, "ceramic": 0.5}, "contact_angle_degrees": 100, "metal_surface_energy_J_per_m2": 1.85, "ceramic_surface_energy_mean_of_both_faces_J_per_m2": 1.7, "first_layer_above_highest_ceramic_atom_angstrom": 1.4, "first_layer_to_nearest_ceramic_atom": {"Cu–O": {"least_angstrom": 2.03, "mean_angstrom": 2.43, "film_atoms": 16, "film_atoms_near_the_least": 10, "near_means_within_angstrom": 0.35}, "Cu–In": {"least_angstrom": 2.59, "mean_angstrom": 3.02, "film_atoms": 16, "film_atoms_near_the_least": 6, "near_means_within_angstrom": 0.35}}, "in_the_top_angstrom_of_a_cell_of_the_bare_face": "3 O and 4 In", "area_angstrom2": 92.0, "film_principal_strains": [0.0518, -0.0049], "angle_as_laid_between_film_shortest_in_plane_bond_and_face_shortest_repeat_degrees": 11.3, "k_mesh": [3, 3, 1], "electron_barrier_with_HSE06_edges_eV": -0.46, "ceramic_HSE06_gap_on_its_mesh_eV": 2.8, "barrier_range_over_the_middle_atoms_eV": 0.65, "barrier_definition": "The bulk's HSE06 conduction edge, lined up on the electrostatic potential at the slab's middle atoms, less the slab's r²SCAN+rVV10 Fermi level. The range is the span of those atoms' line-ups. That span is between single sites of a thin, relaxed slab, and isn't the mean's error. In 173 test designs the innermost atoms alone moved the mean by at most about 0.25 eV.", "bulk_HSE06_and_r2SCAN_edges_seconds_on_16_CPUs": 55, "structure_relaxed_by_PET_MAD": {"cell_angstrom": [[-7.578, 5.765, 0.0], [-8.373, -5.765, 0.0], [0.0, 0.0, 26.348]], "elements": ["O", "O", "O", "O", "O", "O", "In", "In", "In", "In", "In", "In", "In", "In", "O", "O", "O", "O", "O", "O", "O", "O", "O", "O", "O", "O", "In", "In", "In", "In", "In", "In", "In", "In", "O", "O", "O", "O", "O", "O", "O", "O", "O", "O", "O", "O", "In", "In", "In", "In", "In", "In", "In", "In", "O", "O", "O", "O", "O", "O", "Cu", "Cu", "Cu", "Cu", "Cu", "Cu", "Cu", "Cu", "Cu", "Cu", "Cu", "Cu", "Cu", "Cu", "Cu", "Cu", "Cu", "Cu", "Cu", "Cu", "Cu", "Cu", "Cu", "Cu", "Cu", "Cu", "Cu", "Cu", "Cu", "Cu", "Cu", "Cu", "Cu", "Cu", "Cu", "Cu", "Cu", "Cu", "Cu", "Cu", "Cu", "Cu", "Cu", "Cu", "Cu", "Cu", "Cu", "Cu", "Cu", "Cu", "Cu", "Cu", "Cu", "Cu", "Cu", "Cu", "Cu", "Cu", "Cu", "Cu", "Cu", "Cu", "Cu", "Cu"], "positions_angstrom": [[-3.057, -0.058, 5.5], [-11.032, -0.058, 5.5], [-4.689, 2.638, 5.596], [-5.086, -3.127, 5.596], [-7.332, 3.884, 5.654], [-7.729, -1.881, 5.654], [-2.963, 1.767, 6.477], [-10.938, 1.767, 6.477], [-9.262, -0.846, 6.415], [-1.286, -0.846, 6.415], [-12.759, -1.184, 6.22], [-4.784, -1.184, 6.22], [-6.691, 2.103, 6.447], [-7.089, -3.662, 6.447], [-11.034, -2.055, 7.247], [-3.059, -2.055, 7.247], [-9.149, -4.437, 6.888], [-8.752, 1.328, 6.888], [-5.852, 0.238, 7.271], [-13.828, 0.238, 7.271], [-5.773, 2.942, 8.182], [-6.17, -2.822, 8.182], [-8.871, -0.872, 8.562], [-8.474, 4.892, 8.562], [-3.111, 0.86, 8.458], [-11.086, 0.86, 8.458], [-6.526, 4.527, 9.194], [-6.923, -1.238, 9.194], [-5.04, 1.238, 9.194], [-13.016, 1.238, 9.194], [-9.425, -4.527, 9.194], [-9.028, 1.238, 9.194], [-10.911, -1.238, 9.194], [-2.935, -1.238, 9.194], [-7.068, 0.888, 9.852], [-7.464, -4.853, 9.884], [-12.836, -0.906, 10.0], [-4.858, -0.935, 10.016], [-10.078, -2.895, 10.256], [-9.717, 2.859, 10.243], [-2.018, -0.071, 11.024], [-9.998, -0.122, 11.006], [-4.867, 1.819, 11.264], [-12.8, 1.729, 11.367], [-6.823, 4.337, 11.345], [-7.211, -1.41, 11.399], [-3.147, 1.026, 12.393], [-10.832, 1.179, 12.406], [-9.248, -1.95, 11.949], [-8.829, 3.846, 11.903], [-13.085, -1.94, 11.836], [-5.146, -1.974, 11.887], [-6.771, 0.747, 11.936], [-14.718, 0.731, 11.957], [-11.262, -2.533, 12.776], [-10.798, 3.356, 12.72], [-8.34, -3.666, 12.965], [-8.277, 1.913, 12.715], [-5.17, -0.154, 13.059], [-13.591, -0.532, 13.342], [-18.983, 0.158, 14.844], [-16.671, -0.974, 14.752], [-21.834, 3.742, 14.73], [-19.35, 2.689, 14.709], [-21.245, -1.295, 14.761], [-18.793, -2.345, 14.698], [-23.889, 2.267, 14.649], [-21.463, 1.235, 14.757], [-23.279, -2.778, 14.635], [-20.831, -3.791, 14.807], [-25.968, 0.849, 14.845], [-23.607, -0.262, 14.812], [-16.954, 1.507, 14.649], [-22.925, -5.275, 14.868], [-27.992, -0.471, 14.693], [-25.651, -1.605, 14.766], [-20.002, 1.305, 16.768], [-17.557, 0.195, 16.787], [-15.182, -0.898, 16.793], [-20.314, 3.8, 16.73], [-22.09, -0.142, 16.794], [-19.69, -1.25, 16.767], [-17.283, -2.352, 16.714], [-22.433, 2.378, 16.701], [-24.188, -1.626, 16.766], [-21.814, -2.672, 16.723], [-19.345, -3.748, 16.788], [-24.494, 0.931, 16.79], [-26.269, -3.07, 16.735], [-23.88, -4.128, 16.76], [-21.428, -5.211, 16.806], [-26.624, -0.541, 16.787], [-20.946, 2.409, 18.792], [-18.528, 1.328, 18.792], [-16.11, 0.247, 18.792], [-13.692, -0.834, 18.792], [-23.039, 0.968, 18.792], [-20.621, -0.113, 18.792], [-18.203, -1.194, 18.792], [-15.785, -2.275, 18.792], [-25.132, -0.474, 18.792], [-22.714, -1.554, 18.792], [-20.296, -2.635, 18.792], [-17.878, -3.716, 18.792], [-27.225, -1.915, 18.792], [-24.807, -2.996, 18.792], [-22.39, -4.076, 18.792], [-19.972, -5.157, 18.792], [-19.117, 0.007, 20.848], [-16.7, -1.074, 20.848], [-21.86, 3.61, 20.848], [-19.442, 2.529, 20.848], [-21.211, -1.434, 20.848], [-18.793, -2.515, 20.848], [-23.953, 2.168, 20.848], [-21.535, 1.088, 20.848], [-23.304, -2.875, 20.848], [-20.886, -3.956, 20.848], [-26.046, 0.727, 20.848], [-23.628, -0.353, 20.848], [-17.024, 1.448, 20.848], [-22.979, -5.397, 20.848], [-28.14, -0.714, 20.848], [-25.722, -1.795, 20.848]]}, "structure_relaxed_by_DFT": {"cell_angstrom": [[-7.578, 5.765, 0.0], [-8.373, -5.765, 0.0], [0.0, 0.0, 26.348]], "elements": ["O", "O", "O", "O", "O", "O", "In", "In", "In", "In", "In", "In", "In", "In", "O", "O", "O", "O", "O", "O", "O", "O", "O", "O", "O", "O", "In", "In", "In", "In", "In", "In", "In", "In", "O", "O", "O", "O", "O", "O", "O", "O", "O", "O", "O", "O", "In", "In", "In", "In", "In", "In", "In", "In", "O", "O", "O", "O", "O", "O", "Cu", "Cu", "Cu", "Cu", "Cu", "Cu", "Cu", "Cu", "Cu", "Cu", "Cu", "Cu", "Cu", "Cu", "Cu", "Cu", "Cu", "Cu", "Cu", "Cu", "Cu", "Cu", "Cu", "Cu", "Cu", "Cu", "Cu", "Cu", "Cu", "Cu", "Cu", "Cu", "Cu", "Cu", "Cu", "Cu", "Cu", "Cu", "Cu", "Cu", "Cu", "Cu", "Cu", "Cu", "Cu", "Cu", "Cu", "Cu", "Cu", "Cu", "Cu", "Cu", "Cu", "Cu", "Cu", "Cu", "Cu", "Cu", "Cu", "Cu", "Cu", "Cu", "Cu", "Cu"], "positions_angstrom": [[-3.057, -0.058, 5.5], [-11.032, -0.058, 5.5], [-4.689, 2.638, 5.596], [-5.086, -3.127, 5.596], [-7.332, 3.884, 5.654], [-7.729, -1.881, 5.654], [-2.963, 1.767, 6.477], [-10.938, 1.767, 6.477], [-9.262, -0.846, 6.415], [-1.286, -0.846, 6.415], [-12.759, -1.184, 6.22], [-4.784, -1.184, 6.22], [-6.691, 2.103, 6.447], [-7.089, -3.662, 6.447], [-11.034, -2.055, 7.247], [-3.059, -2.055, 7.247], [-9.149, -4.437, 6.888], [-8.752, 1.328, 6.888], [-5.852, 0.238, 7.271], [-13.828, 0.238, 7.271], [-5.773, 2.942, 8.182], [-6.17, -2.822, 8.182], [-8.871, -0.872, 8.562], [-8.474, 4.892, 8.562], [-3.111, 0.86, 8.458], [-11.086, 0.86, 8.458], [-6.526, 4.527, 9.194], [-6.923, -1.238, 9.194], [-5.04, 1.238, 9.194], [-13.016, 1.238, 9.194], [-9.425, -4.527, 9.194], [-9.028, 1.238, 9.194], [-10.911, -1.238, 9.194], [-2.935, -1.238, 9.194], [-7.07, 0.89, 9.841], [-7.462, -4.855, 9.865], [-12.838, -0.912, 9.984], [-4.859, -0.936, 9.998], [-10.071, -2.89, 10.239], [-9.714, 2.862, 10.24], [-2.026, -0.057, 10.993], [-9.996, -0.124, 10.976], [-4.88, 1.824, 11.247], [-12.787, 1.724, 11.345], [-6.825, 4.336, 11.338], [-7.217, -1.415, 11.378], [-3.169, 1.022, 12.374], [-10.772, 1.221, 12.359], [-9.255, -1.948, 11.953], [-8.833, 3.877, 11.917], [-13.094, -1.941, 11.832], [-5.166, -1.977, 11.882], [-6.797, 0.749, 11.936], [-14.716, 0.741, 11.944], [-11.267, -2.543, 12.747], [-10.811, 3.377, 12.694], [-8.359, -3.675, 12.934], [-8.362, 1.888, 12.661], [-5.174, -0.143, 13.025], [-13.569, -0.504, 13.323], [-18.979, 0.154, 14.82], [-16.661, -0.959, 14.728], [-21.846, 3.737, 14.696], [-19.369, 2.688, 14.688], [-21.224, -1.284, 14.736], [-18.783, -2.341, 14.679], [-23.899, 2.273, 14.607], [-21.478, 1.242, 14.724], [-23.264, -2.753, 14.611], [-20.834, -3.782, 14.76], [-25.978, 0.855, 14.814], [-23.62, -0.25, 14.783], [-16.954, 1.524, 14.624], [-22.919, -5.264, 14.834], [-27.986, -0.479, 14.669], [-25.657, -1.604, 14.755], [-20.008, 1.304, 16.73], [-17.551, 0.202, 16.754], [-15.179, -0.892, 16.753], [-20.324, 3.809, 16.691], [-22.098, -0.142, 16.751], [-19.691, -1.24, 16.734], [-17.283, -2.348, 16.681], [-22.444, 2.372, 16.67], [-24.185, -1.624, 16.736], [-21.804, -2.673, 16.693], [-19.35, -3.747, 16.748], [-24.5, 0.927, 16.753], [-26.272, -3.064, 16.701], [-23.878, -4.12, 16.712], [-21.429, -5.208, 16.763], [-26.631, -0.538, 16.758], [-20.941, 2.417, 18.742], [-18.523, 1.336, 18.742], [-16.105, 0.256, 18.742], [-13.687, -0.825, 18.742], [-23.034, 0.976, 18.742], [-20.616, -0.105, 18.742], [-18.198, -1.186, 18.742], [-15.78, -2.266, 18.742], [-25.127, -0.465, 18.742], [-22.709, -1.546, 18.742], [-20.291, -2.627, 18.742], [-17.873, -3.708, 18.742], [-27.22, -1.906, 18.742], [-24.802, -2.987, 18.742], [-22.384, -4.068, 18.742], [-19.967, -5.149, 18.742], [-19.112, 0.015, 20.797], [-16.694, -1.066, 20.797], [-21.855, 3.618, 20.797], [-19.437, 2.537, 20.797], [-21.206, -1.426, 20.797], [-18.788, -2.507, 20.797], [-23.948, 2.177, 20.797], [-21.53, 1.096, 20.797], [-23.299, -2.867, 20.797], [-20.881, -3.948, 20.797], [-26.041, 0.736, 20.797], [-23.623, -0.345, 20.797], [-17.019, 1.456, 20.797], [-22.974, -5.389, 20.797], [-28.134, -0.705, 20.797], [-25.716, -1.786, 20.797]]}, "notes_on_the_results": {"known_limit": "The size of a negative barrier is unsure. Such a value says only that this method finds no barrier, with r²SCAN+rVV10's Fermi level above even HSE06's bulk conduction edge. Electrons can then enter the ceramic and bend its bands over 1 to 3 nm, so the value depends on the depth at which it's read, which here is the middle of a thin slab. On TiO₂ and titanates, and less so on NaTaO₃ and WO₃, a negative value may come more from the line-up than from bending, as it depends on which atoms place the edge. Which atoms place the edge correctly wasn't established.", "warnings": ["The ceramic's top, from which the height is taken, is at its highest O, and 0.45 Å above the bare face's. Of the atoms in its outer 1 Å, 3 of 6 O have risen by 0.15 to 0.46 Å and 2 of 8 In have risen by 0.21 to 0.22 Å. The rest have kept their heights within 0.1 Å."]}, "run_times": ["search of a film's placings with PET-MAD (124 atoms): 219 s on 16 vCPUs (AMD EPYC).", "r²SCAN+rVV10 relaxation of a slab, 5 runs (60 to 124 atoms): 24 to 588 s each on 16 vCPUs (AMD EPYC, Intel Xeon).", "r²SCAN+rVV10 levels of a slab (124 atoms): 120 s on 16 vCPUs (AMD EPYC)."]}